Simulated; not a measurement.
{"formula": "Na2LiMnBr6", "space_group": "P1", "property": "refractive index and optical absorption", "method": {"name": "r²SCAN+U+rVV10 by independent particles, moved to HSE06's gap, without excitons, local fields, phonons or spin–orbit coupling", "program": "dft", "known_error": "We have no test on magnets, and in our tests on 54 other crystals with direct gaps over 1.2 eV, it missed the refractive index measured below the gap by 3% on average."}, "notes": ["HSE06 can hold up moments and open a false gap in a compound that is really a metal, as many with one d electron or a mixed valence are.", "The onsets share the error of HSE06's gap. We have no test on such magnets, and in our tests on 44 magnetic insulators of 3d metals HSE06 missed the measured gap by 0.7 eV on average.", "Coordinates of k are in the reciprocal axes of the conventional cell.", "The remaining notes are on the crystal's structure and ground state.", "In our tests on five chlorides and bromides, the gap in r²SCAN with a U was up to 1.5 eV too narrow.", "r²SCAN+U+rVV10 can choose the wrong magnetic order, or give one to a crystal that really has none."], "caution": "Some of these results are doubtful; see the notes after them.", "values": {"refractive_index_at_long_wavelengths": 2.25, "electronic_permittivity": 5.05, "refractive_index_at_589_nm": 1.79, "refractive_index_at_589_nm_by_polarisation": {"at 21° from b": 1.38, "at 51° from c": 1.79, "at 42° from a": 2.3}, "birefringence_at_long_wavelengths": 0.623, "birefringence_at_589_nm": 0.929, "abbe_number": null, "onset_of_direct_absorption_at_1_per_μm_eV": 1.18, "onset_above_band_gap_eV": 0.14, "onset_of_direct_absorption_at_10_per_μm_eV": 1.26, "direct_absorption_at_589_nm_per_μm": 15, "efficiency_of_an_ideal_solar_cell_0.5_μm_thick_by_direct_absorption_percent": 27.8}, "structure": {"cell": {"a": 6.911, "b": 7.149, "c": 7.06, "alpha": 63.92, "beta": 62.19, "gamma": 62.54}, "sites": [["Na", "1a", 0, 0, 0], ["Na", "1a", 0.476, 0.5328, 0.4713], ["Li", "1a", 0.2545, 0.1595, 0.2766], ["Mn", "1a", 0.7881, 0.6114, 0.7915], ["Br", "1a", 0.0436, 0.8679, 0.4263], ["Br", "1a", 0.1475, 0.3756, 0.9005], ["Br", "1a", 0.4418, 0.8416, 0.6712], ["Br", "1a", 0.553, 0.337, 0.1598], ["Br", "1a", 0.6659, 0.8455, 0.0301], ["Br", "1a", 0.8981, 0.3546, 0.575]], "relaxed_in": "r²SCAN+U+rVV10 (U = 1.7 eV on Mn)", "starting_structure": "a calculated one from the Alexandria database"}, "ground_state": {"method": "r²SCAN+U+rVV10", "program": "dft", "energy_above_hull_meV_per_atom": 70, "magnetic_order": "ferromagnetic"}, "notes_on_the_results": {"notes": ["Every transition is moved up by 0.71 eV, which makes the least direct gap 1.14 eV, as in HSE06. The band gap in HSE06 is 1.04 eV, and without phonons nothing is absorbed between the two.", "The transition across r²SCAN+U+rVV10's least direct gap, at the zone-boundary point k = (0.5, 0, 0), is forbidden or nearly so: its Kane energy 2|p|²/m is under 0.01 eV. The first transition at that point whose mean Kane energy is 1 eV or more lies 2.31 eV higher.", "The polarisations' onsets lie close together: their spread, from where one reaches 1 per μm to where all do, is 0.04 eV.", "Up to 8 eV, the mean ε₂, smoothed by 0.1 eV, has peaks of 6.4 at 1.7 eV, 1.3 at 4.0 eV and 1.7 at 5.1 eV.", "Light of 589 nm lies above the direct gap, so the index there is the real part of a complex one, which we haven't tested and which can change fast with the wavelength. The mean index doesn't rise from 656 nm to 486, where it is 1.68 and 1.49, so it has no Abbe number.", "Sunlight (AM1.5G) offers 46.4 mA/cm² above the band gap of 1.04 eV, of which a film 500 nm thick on a mirror, with no reflection at its front, absorbs 40.8 by direct transitions. With only the radiative loss of a perfect absorber with that gap, a film's efficiency would be 27.8%. That is as uncertain as the absorption near the edge.", "The shift exceeds the gap that it corrects, so the strength of the absorption near the edge is uncertain. Where that absorption is strong, the index is uncertain too, even at long wavelengths. In a magnet one shift for all transitions is crude, and those within an ion's own shell, which colour many such crystals, are missing."]}, "run_times": {"this_property": ["HSE06 single point with band energies (10 atoms, 3×3×3 k-mesh, bands at 10 k-points, spin-polarised): 60 s on 16 vCPUs (Intel Xeon).", "r²SCAN+U+rVV10 single point with independent-particle optics (10 atoms, 192 k-points, 96-point k-mesh for the optics, 94 bands, k·p interpolation between the k-points, spin-polarised): 83 s on 16 vCPUs (Intel Xeon).", "r²SCAN+U+rVV10 single point with independent-particle optics (10 atoms, 192 k-points, 1 k-point for the optics, 19 empty bands, spin-polarised): 92 s on 16 vCPUs (Intel Xeon).", "Together these used 63 vCPU-minutes."]}}